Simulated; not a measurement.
{"formula": "Ni2HfSn", "space_group": "Fm-3m", "property": "sound speeds, the Debye temperature, and rough estimates of the thermal conductivity", "method": {"name": "Christoffel's equation for sound, starting from the crystal as relaxed in optB86b-vdW", "program": "VASP 6.6.1", "run_in": "optB86b-vdW", "by_quantity": ["Debye temperature, longitudinal speed of sound, transverse speed of sound: optB86b-vdW, from the elastic constants"], "in_general": "The elastic constants, from strained cells in the ground state's own method, give the speeds and the Debye temperature. Cahill's model gives the conductivity of a glass, and Slack's formula a rough one for the crystal, with no scattering calculated and the anharmonicity guessed from Poisson's ratio. In our test on 51 measured crystals, with r²SCAN's elastic constants, Slack's was typically off by a factor of 2.6, either way. The ground state's own program gives the stresses. Our own scripts fit the elastic constants to them, and apply the published formulas."}, "structure": {"cell": {"a": 6.233}, "sites": [["Ni", "8c", 0.25, 0.25, 0.25], ["Hf", "4a", 0, 0, 0], ["Sn", "4b", 0.5, 0.5, 0.5]], "relaxed_in": "optB86b-vdW", "starting_structure": "a measured one from the Crystallography Open Database"}, "values": {"longitudinal_sound_speed_of_a_polycrystal_in_km/s": 4.52, "shear_sound_speed_of_a_polycrystal_in_km/s": 2.11, "Debye_mean_of_the_sound_speeds_in_km/s": 2.33, "highest_sound_speed_in_any_direction_in_km/s": 4.88, "lowest_sound_speed_in_any_direction_in_km/s": 1.51, "acoustic_impedance_of_a_polycrystal_in_MRayl": 51.4, "Debye_temperature_from_the_elastic_constants_in_K": 281, "least_lattice_thermal_conductivity_at_300_K_by_Cahill's_model_in_W/(m_K)": 0.73, "lattice_thermal_conductivity_at_300_K_by_Slack's_formula_in_W/(m_K)": null}, "notes_on_the_results": {"notes": ["Sound, from the elastic constants by VASP's optB86b-vdW: in a polycrystal 4.52 km/s lengthwise and 2.11 in shear, from a bulk modulus of 165 GPa, a shear modulus of 50.7 GPa and a density of 11.37 g/cm³. Its acoustic impedance is 51.4 MRayl.", "The three waves' speeds in km/s are 4.19, 2.64 and 2.64 along a. Over all directions they range from 1.51 to 4.88.", "Debye temperature: 281 K, from a mean speed of 2.33 km/s, which is over the single crystal's directions and weights the slowest waves most.", "Cahill's model gives 0.73 W/(m K) at 300 K for the conductivity that its lattice would have as a glass, which is roughly the least that it could have.", "In optB86b-vdW it is a metal, whose electrons carry and scatter heat, so Slack's estimate is left out."]}, "run_times": {"this_calculation": ["The learned potential PET-OMat, finite-difference Hessian to precondition DFT's relaxation, 2 runs (4 atoms): 8 to 9 s each on 4 vCPUs (AMD EPYC).", "VASP, optB86b-vdW relaxation in a fixed cell for the elastic constants, 2 runs (4 atoms, 17×17×17 k-mesh, 2 steps): 5.8 to 11 min each on 16 vCPUs (AMD EPYC).", "Together these used 4.6 vCPU-hours."]}}